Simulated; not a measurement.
{"formula": "Gd2NCl3", "space_group": "Pbcn", "property": "surface energy and band edges", "of": {"face": "(1 1 0)", "termination": "half a plane of Cl, with Cl at 0.85 Å beneath it as cut", "pattern": "1 of 2 that end so"}, "method": {"name": "r²SCAN on a slab, with HSE06 for the band edges that are marked so", "program": "dft", "known_error": "Magnets with a gap are untested, and on ten faces of other crystals ionisation energies were on average 0.8 eV too low in r²SCAN and 0.4 eV off in HSE06, and up to 1.7 and 1.1 too low."}, "notes": ["The slab was started in the crystal's magnetic order, and no other was tried at the face.", "The moments are sizes, for each element's outermost atoms, however deep those lie. Each is within a sphere whose radius is about 0.4 of its atom's shortest bond, so a change in that bond at the face changes the value by that alone.", "The cut leaves half of one plane on each side, and a face that ends in a whole plane can have very different values.", "The cut breaks 13.3 Gd–Cl (2.86 to 2.97 Å) bonds per nm², for the two new faces together.", "The slab's atoms weren't shaken in DFT, so any distortion that orders the orbitals at the face may have been missed. In our tests with a U on six faces whose ions have a choice of orbitals, shaking lowered two surface energies, by 12 and 23%.", "The slab is bare and stoichiometric. A learned potential (PET-OMat, with Tb for Gd) chose its cut and starting positions, from which r²SCAN relaxed it, with its middle held. A reconstruction may have been missed.", "The remaining notes are on the crystal's structure and ground state.", "The gap of a halide in r²SCAN is typically 25 to 35% too narrow, by our tests.", "r²SCAN can choose the wrong magnetic order, or give one to a crystal that really has none."], "structure": {"cell": {"a": 13.065, "b": 6.738, "c": 6.144}, "sites": [["Gd", "8d", 0.0916, 0.1731, 0.0069], ["N", "4c", 0, 0.9905, 0.25], ["Cl", "4c", 0, 0.4992, 0.25], ["Cl", "8d", 0.2198, 0.1382, 0.3928]], "relaxed_in": "r²SCAN", "starting_structure": "a calculated one from the Materials Project", "slab": {"atoms": 72, "thickness_A": 18.0, "surface_cell": {"a": 6.14, "b": 14.7, "gamma": 90.0}}}, "values": {"surface_energy_J_per_m2": 0.34, "ionisation_energy_eV": 6.44, "electron_affinity_eV": 2.82, "ionisation_energy_hse06_eV": 6.94, "electron_affinity_hse06_eV": 2.21, "gap_at_face_eV": 3.63, "tensile_surface_stress_averaged_over_directions_N_per_m": 0.3, "outer_atoms_move_out_from_slab_middle_A": {"Cl": -0.23}, "moment_within_spheres_of_topmost_atoms_μB": {"Gd": 6.82}, "their_moment_within_spheres_in_the_crystal_μB": {"Gd": 6.85}}, "ground_state": {"method": "r²SCAN", "program": "dft", "energy_above_hull_meV_per_atom": 0, "magnetic_order": "antiferromagnetic"}, "notes_on_the_results": {"notes": ["Another cut of this face gives 0.36 J/m²."]}, "run_times": {"this_property": ["The learned potential PET-OMat, first guess at the structure, which DFT may not use (24 atoms): 12 s on 4 vCPUs (AMD EPYC).", "The learned potential PET-OMat, screening and relaxations of candidate slabs, 4 runs: from 83 s (at most 96 atoms, 1 face) to 10 min (at most 96 atoms, 14 faces) on 16 vCPUs, summing to 17 min.", "r²SCAN relaxation in a fixed cell, 8 runs (spin-polarised, cell with vacuum): from 44 s (24 atoms, 9 k-points, 6 steps) to 2.9 min (72 atoms, 6 k-points, 6 steps) on 16 vCPUs (AMD EPYC), summing to 12 min.", "r²SCAN single point, 14 runs (spin-polarised): from 20 s (24 atoms, 24 k-points) to 2.4 min (72 atoms, 8 k-points, cell with vacuum) on 16 vCPUs (AMD EPYC), summing to 13 min.", "r²SCAN single point (24 atoms, 4 k-points, spin-polarised, cell with vacuum): 31 s on 4 vCPUs (AMD EPYC).", "r²SCAN single point with band energies, 5 runs (spin-polarised): from 12 s (24 atoms, 18 k-points, bands at 1 k-point) to 4.6 min (72 atoms, 8 k-points, bands at 14 k-points, cell with vacuum) on 16 vCPUs (AMD EPYC), summing to 14 min.", "r²SCAN single point with band energies (24 atoms, 12 k-points, bands at 1 k-point, spin-polarised): 36 s on 4 vCPUs (AMD EPYC).", "HSE06 single point with band energies (24 atoms, 12 k-points, bands at 3 k-points, spin-polarised): 49 s on 16 vCPUs (AMD EPYC).", "HSE06 single point, 4 runs (spin-polarised, cell with vacuum): from 49 s (24 atoms, 4 k-points) to 2.1 min (48 atoms, 2 k-points) on 16 vCPUs (AMD EPYC), summing to 6.7 min.", "Together these used 17 vCPU-hours.", "These runs were for 4 cuts of its faces together."]}}